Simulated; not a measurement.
{"formula": "Pd6Ag5S", "space_group": "Immm", "property": "electric field gradients and quadrupole couplings", "method": {"name": "r²SCAN", "program": "dft", "known_error": "In our tests on 74 crystals, 83 quadrupole couplings of various elements lay typically 10% from the measured ones, and within 25% four times in five, though small ones can be far off."}, "caution": "Some of these results are doubtful; see the notes after them.", "structure": {"cell": {"a": 4.377, "b": 6.941, "c": 12.532}, "sites": [["Pd", "4g", 0, 0.2972, 0], ["Pd", "8l", 0, 0.2151, 0.3501], ["Ag", "2b", 0, 0.5, 0.5], ["Ag", "4i", 0, 0, 0.1525], ["Ag", "4j", 0.5, 0, 0.2975], ["S", "2c", 0.5, 0.5, 0]], "relaxed_in": "r²SCAN", "starting_structure": "a guess, made by putting other elements into a known structure and scaling its cell"}, "values": {"sites": null}, "ground_state": {"method": "r²SCAN", "program": "dft", "energy_above_hull_meV_per_atom": 48, "magnetic_order": "none"}, "notes_on_the_results": {"notes": ["The gradients are for atoms at rest. Vzz is the tensor's principal value of largest size, in 10²¹ V/m², and η its asymmetry. C_Q is the size of eQVzz/h, for ³³S, which has spin 3/2 and Q = −69.4 mb (Stone, IAEA, INDC(NDS)-0833, 2021). A site's number counts its element's sites in the structure's order. None is given as a value, since a gradient at S didn't settle.", "The gradient at S didn't settle, since its Vzz of about −0.38 changes by 0.15 on a coarser mesh of k-points.", "Vzz at other sites: Pd1 +2.49, Pd2 +4.40, Ag1 −1.25, Ag2 −0.35, Ag3 −3.15. Vzz at Pd is unsure, since it's what is left of large parts that cancel, on which our codes have disagreed.", "At another element's site that isn't called unsure, a coarser mesh of k-points may change the gradient by up to a quarter, or by 0.04 × 10²¹ V/m² where it is small."]}, "run_times": {"this_property": ["r²SCAN single point with electric field gradients, 2 runs (12 atoms): 6 s (480 k-points) and 9 s (1,080 k-points) on 16 vCPUs (AMD EPYC)."]}}